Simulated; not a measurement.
{"formula": "ScTiPt2Cu2Al2", "space_group": "P-4m2", "property": "orbital make-up of the electronic states", "method": {"name": "r²SCAN, with Löwdin's projections of the states", "program": "our DFT code", "known_error": "In our tests on 61 crystals, our DFT code and VASP agreed within 0.05 eV on a centre and 1 point on a share nine times in ten, but another choice of orbitals often changes a share by 10 to 60% of itself, and typically moves a centre by 0.1 eV, or by 0.3 for an early metal's d and 0.7 for a metal's p."}, "notes": ["Our DFT code projects the states on free atoms' orbitals, made orthogonal by Löwdin's method, and our own script averages over energy, so counts and shares are approximate.", "A shell's centre is the mean energy of the middle 80% of its filled states, over all its element's atoms, and its marks are the means around their 10% and 90% points. Its count includes its share of the bonds, so a formally empty shell has one too.", "Energies are from the Fermi level, and states are counted down to −12 eV, or −17 for Sc 3d, Ti 3d and Al 3p. A shell may have gaps between its marks, so its centre is a mean and needn't be a level. Weight in a distant band can pull a mark far out, and the centre too.", "Densities of states are of both spins, and are converged to about 5%, except beside narrow peaks and in dips. Those at the Fermi level are averaged over about 0.1 eV, so beside a steep edge they take in its tail.", "The rest of the states lies in shells that aren't named, such as most elements' outer s, or in no orbital, as between the atoms. Most metals' empty p shells aren't projected on, so their neighbours' counts and shares take in part of that weight.", "The d shell of Sc is wide enough to take in part of the neighbours' states, so its weight in the filled states and at the Fermi level can be too high.", "These states are calculated without spin–orbit coupling, which would split Pt 5d."], "values": {"filled_shells": {"Sc 3d": {"electrons_per_atom": 2.0, "centre_eV": -2.74, "lower_mark_eV": -6.0, "upper_mark_eV": -0.3}, "Ti 3d": {"electrons_per_atom": 2.9, "centre_eV": -2.42, "lower_mark_eV": -5.6, "upper_mark_eV": -0.2}, "Pt 5d": {"electrons_per_atom": 9.0, "centre_eV": -4.24, "lower_mark_eV": -5.6, "upper_mark_eV": -2.4}, "Cu 3d": {"electrons_per_atom": 9.7, "centre_eV": -3.36, "lower_mark_eV": -4.5, "upper_mark_eV": -2.4}, "Al 3p": {"electrons_per_atom": 2.7, "centre_eV": -3.57, "lower_mark_eV": -6.6, "upper_mark_eV": -0.6}}, "states_at_the_fermi_level_per_eV_per_atom": 0.49, "mean_states_per_eV_per_atom_in_ranges_from_the_fermi_level": {"−1.5 to 0 eV": 0.5, "−0.3 to 0 eV": 0.48, "0 to 0.3 eV": 0.41, "0 to 1.5 eV": 0.45}, "shares_at_the_fermi_level_percent": {"Ti 3d": 31, "Al 3p": 19, "Sc 3d": 18, "Pt 5d": 11, "Cu 3d": 10, "the rest": 11}, "states_at_the_fermi_level_per_eV_per_atom_of_its_element": {"Sc 3d": 0.72, "Ti 3d": 1.22, "Pt 5d": 0.22, "Cu 3d": 0.19, "Al 3p": 0.36}}, "structure": {"cell": {"a": 4.373, "c": 6.208}, "sites": [["Sc", "1a", 0, 0, 0], ["Ti", "1c", 0.5, 0.5, 0.5], ["Pt", "2g", 0, 0.5, 0.2665], ["Cu", "2g", 0, 0.5, 0.7345], ["Al", "1b", 0.5, 0.5, 0], ["Al", "1d", 0, 0, 0.5]], "relaxed_in": "r²SCAN", "starting_structure": "a calculated one from the Open Quantum Materials Database"}, "ground_state": {"method": "r²SCAN", "program": "our DFT code", "energy_above_hull_meV_per_atom": 29, "magnetic_order": "none"}, "notes_on_the_results": {"notes": ["Within 1.5 eV of the Fermi level the density of states, per eV and atom and averaged over about 0.1 eV, is highest (1.14) at the upper end of that range. Within 1.5 eV of the Fermi level it is lowest (0.18) at +0.55 eV."]}, "run_times": {"this_property": ["Our DFT code, r²SCAN single point with density of states (8 atoms, 384 k-points, 2,475-point k-mesh for the density of states): 20 s on 16 vCPUs (AMD EPYC)."]}}